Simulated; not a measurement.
{"formula": "Ca2Pd3PtSn4", "space_group": "P-4m2", "property": "relaxed structure and formation energy", "method": {"name": "r²SCAN", "program": "our DFT code", "known_error": "On alloys and other crystals with few anions or none in our tests, it missed measured formation enthalpies by 0.05 eV per atom and volumes by 1.5% on average. Its competing phases and elements may have used any of our builds. Put on one zero, their energies agreed within 0.13 meV per atom in nine of ten, but about one magnetic run in fifty ended in another state."}, "notes": ["A learned potential took the relaxation's first steps, and DFT finished it. No distortion of lower symmetry was looked for, except any that an order of spins or orbitals brings, so the crystal may be unstable against one.", "The values with spin–orbit coupling rest on a further run, with no atom moved. All the others leave it out. In our tests on six compounds, our DFT code and VASP differed by 0.01 eV per atom on average in the coupling's effect on the formation energy.", "The hull is built from a list of measured and predicted phases of these elements, in the same method. Most of those were relaxed by a learned potential and then loosely by DFT, which in a few left the potential's cell as it was.", "In our tests the cohesive energies of 22 transition metals missed by 0.4 eV per atom on average, and a compound carries its elements' errors in proportion.", "The states at the Fermi level are averaged over about 0.1 eV.", "A label such as Pd1 counts that element's sites, in the structure's order.", "The formation energy is relative to fcc Ca, fcc Pd (ferromagnetic in r²SCAN, unlike the real metal; the moments lower that metal by about 10 meV per Pd atom), fcc Pt and grey Sn.", "Our list of phases has no other structure of this formula, so none was compared.", "r²SCAN puts grey tin, the reference for Sn, about 0.1 eV per atom too far below white tin, the metal (against the real difference in Mehl et al., arXiv:2010.07168). So a metal's formation energy can be about 0.1 eV too high for each Sn atom, as our fit to measured intermetallics also finds, with a wide scatter. That changes its energy above the hull only where elemental Sn is a competing phase."], "values": {"formation_energy_eV_per_atom": -0.716, "energy_above_hull_meV_per_atom": 39, "cohesive_energy_eV_per_atom": 4.23, "band_gap_eV": 0.0, "states_at_fermi_level_per_eV_per_atom": 0.41, "unenhanced_sommerfeld_coefficient_mJ_per_K2_per_mol_of_atoms": 0.98, "density_g_per_cm3": 7.96, "volume_Å3_per_atom": 22.3, "magnetic_order": "none", "formation_energy_with_spin_orbit_eV_per_atom": -0.704, "band_gap_with_spin_orbit_eV": 0.0, "states_at_fermi_level_with_spin_orbit_per_eV_per_atom": 0.42, "dimensions_of_bonding": 3, "is_polar": false, "nearest_neighbours_Å": {"Pd–Sn": 2.6, "Pt–Sn": 2.65, "Ca–Sn": 3.44}, "neighbours": {"Ca": "8 Sn (4 at 3.44 and 4 at 3.61 Å), 6 Pd at 3.47 Å and 2 Pt at 3.47 Å [1 more Sn at 4.01 Å]", "Pd1": "4 Sn at 2.65 Å, 4 Pt at 3.20 Å and 4 Ca at 3.47 Å", "Pd2": "5 Sn (1 at 2.60 and 4 at 2.70 Å) and 4 Ca at 3.47 Å", "Pt": "4 Sn at 2.65 Å, 4 Pd at 3.20 Å and 4 Ca at 3.47 Å", "Sn1 and Sn2": "4 Pd at 2.70 Å, 4 Sn at 3.20 Å and 4 Ca at 3.61 Å [distorted cuboctahedron]", "Sn3": "3 Pd (1 at 2.60 and 2 at 2.65 Å), 2 Pt at 2.65 Å and 4 Ca at 3.44 Å [1 more Ca at 4.01 Å]"}, "lowest_mixture_of_other_formulas": [{"formula": "PdSn", "space_group": "Pnma", "share_of_atoms": 0.4, "formation_energy_eV_per_atom": -0.503, "structure_is_from": "the Materials Project"}, {"formula": "CaPdSn", "space_group": "Pnma", "share_of_atoms": 0.3, "formation_energy_eV_per_atom": -0.843, "structure_is_from": "the Materials Project"}, {"formula": "CaPtSn", "space_group": "Pnma", "share_of_atoms": 0.3, "formation_energy_eV_per_atom": -1.0, "structure_is_from": "the Materials Project"}], "energy_above_that_mixture_meV_per_atom": 39}, "structure": {"cell": {"a": 4.523, "c": 10.898}, "sites": [["Ca", "2g", 0, 0.5, 0.2418], ["Pd", "1a", 0, 0, 0], ["Pd", "2g", 0, 0.5, 0.6346], ["Pt", "1b", 0.5, 0.5, 0], ["Sn", "1c", 0.5, 0.5, 0.5], ["Sn", "1d", 0, 0, 0.5], ["Sn", "2g", 0, 0.5, 0.8735]], "relaxed_in": "r²SCAN", "before_relaxation": {"source": "a calculated one from the Alexandria database", "space_group": "P-4m2", "cell": {"a": 4.513, "c": 11.171}, "sites": [["Ca", "2g", 0, 0.5, 0.2437], ["Pd", "1a", 0, 0, 0], ["Pd", "2g", 0, 0.5, 0.6375], ["Pt", "1b", 0.5, 0.5, 0], ["Sn", "1c", 0.5, 0.5, 0.5], ["Sn", "1d", 0, 0, 0.5], ["Sn", "2g", 0, 0.5, 0.8717]]}}, "notes_on_the_results": {"notes": ["No lower state came from starting with parallel spins."]}, "run_times": {"relaxation_and_ground_state": ["The learned potential PET-MAD, first guess at the structure, which DFT may not use (10 atoms): 11 s on 4 vCPUs (AMD EPYC).", "Our DFT code, r²SCAN single point, 5 runs (10 atoms): from 13 s (144 k-points, light settings) to 30 s (384 k-points) on 4 vCPUs (AMD EPYC), summing to 1.9 min.", "Our DFT code, r²SCAN relaxation, 2 runs (10 atoms): 14 s (192 k-points, 7 steps) and 14 s (384 k-points, 4 steps) on 16 vCPUs (AMD EPYC).", "Our DFT code, r²SCAN single point with band energies (10 atoms, 196 k-points, bands at 121 k-points): 17 s on 16 vCPUs (AMD EPYC).", "Our DFT code, r²SCAN single point with density of states (10 atoms, 147 k-points, 1,176-point k-mesh for the density of states): 18 s on 16 vCPUs (AMD EPYC).", "Our DFT code, r²SCAN+SOC single point with density of states (10 atoms, 147 k-points, 1,176-point k-mesh for the density of states): 49 s on 16 vCPUs (AMD EPYC).", "Together these used 38 vCPU-minutes."]}}